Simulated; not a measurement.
{"formula": "La8RuAu2", "space_group": "C2/m", "property": "orbital make-up of the electronic states", "method": {"name": "r²SCAN, with Löwdin's projections of the states", "program": "our DFT code", "known_error": "In our tests on 61 crystals, our DFT code and VASP agreed within 0.05 eV on a centre and 1 point on a share nine times in ten, but another choice of orbitals often changes a share by 10 to 60% of itself, and typically moves a centre by 0.1 eV, or by 0.3 for an early metal's d and 0.7 for a metal's p."}, "notes": ["Our DFT code projects the states on free atoms' orbitals, made orthogonal by Löwdin's method, and our own script averages over energy, so counts and shares are approximate.", "A shell's centre is the mean energy of the middle 80% of its filled states, over all its element's atoms, and its marks are the means around their 10% and 90% points. Its count includes its share of the bonds, so a formally empty shell has one too.", "Energies are from the Fermi level, and states are counted down to −12 eV, or −17 for La 5d. A shell may have gaps between its marks, so its centre is a mean and needn't be a level. Weight in a distant band can pull a mark far out, and the centre too.", "Densities of states are of both spins, and are converged to about 5%, except beside narrow peaks and in dips. Those at the Fermi level are averaged over about 0.1 eV, so beside a steep edge they take in its tail.", "The rest of the states lies in shells that aren't named, such as most elements' outer s, or in no orbital, as between the atoms. Most metals' empty p shells aren't projected on, so their neighbours' counts and shares take in part of that weight.", "The d shell of La is wide enough to take in part of the neighbours' states, so its weight in the filled states and at the Fermi level can be too high.", "The f shell of La is empty in the free atom, so its count is mixed in from other states, and its weight in the filled states and at the Fermi level depends much on the projection.", "These states are calculated without spin–orbit coupling, which would split Au 5d."], "structure": {"cell": {"a": 18.688, "b": 4.865, "c": 7.558, "beta": 91.53}, "sites": [["La", "4i", 0.0904, 0, 0.4737], ["La", "4i", 0.1444, 0, 0.9931], ["La", "4i", 0.2827, 0, 0.6719], ["La", "4i", 0.4875, 0, 0.2245], ["Ru", "2a", 0, 0, 0], ["Au", "4i", 0.3183, 0, 0.2678]], "relaxed_in": "r²SCAN", "starting_structure": "a calculated one from the Alexandria database"}, "values": {"filled_shells": {"La 5d": {"electrons_per_atom": 2.3, "centre_eV": -1.28, "lower_mark_eV": -3.9, "upper_mark_eV": -0.2}, "La 4f": {"electrons_per_atom": 0.1, "centre_eV": -1.29, "lower_mark_eV": -4.1, "upper_mark_eV": -0.1}, "Ru 4d": {"electrons_per_atom": 7.3, "centre_eV": -2.16, "lower_mark_eV": -2.6, "upper_mark_eV": -1.3}, "Au 5d": {"electrons_per_atom": 9.5, "centre_eV": -4.9, "lower_mark_eV": -5.0, "upper_mark_eV": -4.7}}, "states_at_the_fermi_level_per_eV_per_atom": 0.97, "mean_states_per_eV_per_atom_in_ranges_from_the_fermi_level": {"−1.5 to 0 eV": 1.03, "−0.3 to 0 eV": 1.02, "0 to 0.3 eV": 0.99, "0 to 1.5 eV": 1.37}, "shares_at_the_fermi_level_percent": {"La 5d": 72, "La 4f": 8, "Ru 4d": 3, "Au 5d": 1, "the rest": 15}, "states_at_the_fermi_level_per_eV_per_atom_of_its_element": {"La 5d": 0.96, "La 4f": 0.1, "Ru 4d": 0.37, "Au 5d": 0.066}}, "ground_state": {"method": "r²SCAN", "program": "our DFT code", "energy_above_hull_meV_per_atom": 53, "magnetic_order": "none"}, "notes_on_the_results": {"notes": ["Within 1.5 eV of the Fermi level the density of states, per eV and atom and averaged over about 0.1 eV, is highest (2.27) at the upper end of that range. Within 1.5 eV of the Fermi level it is lowest (0.81) at the lower end of that range."]}, "run_times": {"this_property": ["Our DFT code, r²SCAN single point with density of states (11 atoms, 320 k-points, 1,764-point k-mesh for the density of states): 2.2 min on 16 vCPUs (AMD EPYC)."]}}